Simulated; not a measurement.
{"formula": "BaCaZnSb2", "space_group": "Cmc2_1", "property": "large polarons", "method": {"name": "r²SCAN+rVV10, by Fröhlich's model and Feynman's solution of it, from the band masses, the Born charges and the vibrations at Γ, with the response to a field in r²SCAN", "program": "dft", "known_error": "In our tests on six simple semiconductors and halides, the electrons' coupling lay within 20% of the value that follows from measurements in five (listed by Devreese, arXiv:cond-mat/0004497) and was half of it in CuCl (whose measured phonon we took from memory), and holes, edges of d or f bands and compounds of Pb, Bi or Po weren't tested."}, "notes": ["Spin–orbit coupling is left out. Where an edge is made of the levels of Sb, other than s levels, it can change that carrier's mass severalfold, and the other values change with the mass.", "Masses are in electron masses, at the polar phonons' energy from each band edge, and α is the Fröhlich coupling. The model leaves out short-range forces, which can trap a carrier whatever its α.", "Here k is in the reciprocal vectors of the cell that is given.", "The remaining notes are on the crystal's structure and ground state.", "With spin–orbit coupling a gap in r²SCAN+rVV10 is usually too narrow, so it needn't be nearer the real one than the gap without."], "caution": "Some of these results are doubtful; see the notes after them.", "structure": {"cell": {"a": 4.639, "b": 18.239, "c": 7.35}, "sites": [["Ba", "4a", 0, 0.2018, 0], ["Ca", "4a", 0, 0.0165, 0.2797], ["Zn", "4a", 0, 0.4121, 0.1242], ["Sb", "4a", 0, 0.1572, 0.5261], ["Sb", "4a", 0, 0.4409, 0.5009]], "relaxed_in": "r²SCAN+rVV10", "starting_structure": "a guess, made by putting other elements into another crystal's structure, and relaxing or resizing it with learned potentials"}, "values": {"electron_frohlich_coupling": 0.583, "electron_polaron_binding_meV": 11, "electron_polaron_mass_m_e": 0.31, "hole_frohlich_coupling": 0.694, "hole_polaron_binding_meV": 13, "hole_polaron_mass_m_e": 0.39, "mean_longitudinal_polar_phonon_meV": 19}, "ground_state": {"method": "r²SCAN+rVV10", "program": "dft", "energy_above_hull_meV_per_atom": 0, "magnetic_order": "none"}, "notes_on_the_results": {"notes": ["ε∞ is 11.10 and ε₀ is 18.3, and 1/ε∞ − 1/ε₀, as a mean over directions, is 0.0354. The longitudinal polar modes that screen most lie between 10 and 26 meV.", "Electrons, at the zone-boundary point k = (0, 1, 0): the conductivity mass is 0.28, and α uses ⟨√m⟩² = 0.34. Summed over the polar modes, α is 0.58, and with a mean phonon of 18 meV the length √(ħ/2mω) is 24.7 Å. The polaron is bound by 10.8 meV, and its mass is 0.31. With the band's anisotropy, the coupling adds to the polaron's mass, to first order, as α = 0.71 would in a round band. By direction and band, the masses run from about 0.13 to 0.86 or more, so one mass stands for them only roughly.", "Holes, at Γ: the conductivity mass is 0.32, and α uses ⟨√m⟩² = 0.53. Summed over the polar modes, α is 0.69, and with a mean phonon of 19 meV the length √(ħ/2mω) is 19.3 Å. The polaron is bound by 13.3 meV, and its mass is 0.39. With the band's anisotropy, the coupling adds to the polaron's mass, to first order, as α = 1.14 would in a round band. By direction and band, the masses run from about 0.096 to 2.2 or more, so one mass stands for them only roughly.", "Each band within 0.12 eV of an edge is calculated out to 0.4 Å⁻¹ from it, and interpolated smoothly between the calculated directions. The conductivity mass is from the carriers' mean squared speed in those bands, by Boltzmann's weights. Their kT is set to two fifths of the phonons' energy, so that a parabolic band's current would be carried at that energy.", "For the coupling and the range of masses, a band is taken as a parabola in each direction, which understates α and the polaron's mass where it flattens further out. Where it doesn't reach the phonons' energy, the parabola is fitted where it comes nearest to that, and is rough. In the coupling, a split-off band counts by its Boltzmann factor at 300 K, or is left out if it's over 0.04 eV away and flat in some direction. A polaron's mass is the conductivity mass times the factor that Feynman's whole solution gives for the ellipsoid that best fits its band.", "With so narrow a calculated gap, ε∞ and a light band's mass can be far off, and the polarons' values with them.", "The remaining notes are on the crystal's structure and ground state.", "In r²SCAN+rVV10, a gap as narrow as this crystal's is often half the real one, or less."]}, "run_times": {"this_property": ["r²SCAN+rVV10 finite-difference Γ-point phonons with their ground state (10 atoms, 120 k-points): 82 s on 16 vCPUs (AMD EPYC).", "r²SCAN DFPT permittivity and Born charges with their ground state (10 atoms, 120 k-points, further k-points of its own for the field's response): 79 s on 16 vCPUs (AMD EPYC).", "r²SCAN+rVV10 single point with band energies, 2 runs (10 atoms, 120 k-points, bands at 56 k-points): 9 to 10 s each on 16 vCPUs (AMD EPYC).", "r²SCAN+rVV10 single point with band energies (10 atoms, 120 k-points, bands at 169 k-points): 2.2 min on 4 vCPUs (Intel Xeon).", "Together these used 57 vCPU-minutes."]}}